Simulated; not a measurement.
{"formula": "KCeAuS3", "space_group": "Cmcm", "property": "Bader charges", "method": {"name": "r²SCAN+rVV10, with Bader's analysis of the density", "program": "our DFT code", "known_error": "In our tests on over 100 crystals, our DFT code's and VASP's mean charges of an element differed by 0.01 e in the median, and by about 0.3 e at most, in perchlorates, where our DFT code's match a calculation with all the electrons."}, "notes": ["A Bader charge is not an oxidation state: in a salt it's usually smaller, and in an alloy it also counts how the atoms share the space.", "Our own script averages the atoms' charges, and gives any maximum of the density on a bond between two like atoms of a non-metal or metalloid to those atoms.", "The values leave out spin–orbit coupling.", "The remaining notes are on the crystal's structure and ground state.", "r²SCAN leaves the 4f electron of trivalent Ce at the Fermi level, which can make an insulator a metal. A partly filled 4f shell has several states in r²SCAN, and a calculation can end in one that is up to 0.1 eV per atom above the lowest.", "With spin–orbit coupling a gap in r²SCAN+rVV10 is usually too narrow, so it needn't be nearer the real one than the gap without."], "caution": "The crystal's structure or ground state is in some doubt; see the notes after the results.", "values": {"mean_charges_e": {"K": 0.83, "Ce": 1.93, "Au": -0.01, "S": -0.92}, "mean_basin_volumes_Å3": {"K": 20.7, "Ce": 18.1, "Au": 22.7, "S": 28.5}}, "structure": {"cell": {"a": 4.095, "b": 13.785, "c": 10.43}, "sites": [["K", "4c", 0, 0.2594, 0.25], ["Ce", "4a", 0, 0, 0], ["Au", "4c", 0, 0.5538, 0.25], ["S", "4c", 0, 0.9356, 0.25], ["S", "8f", 0, 0.3695, 0.5426]], "relaxed_in": "r²SCAN+rVV10", "starting_structure": "a calculated one, made by putting other elements into a structure from the Materials Project or the Crystallography Open Database and relaxing it with the learned potential PET-OMat"}, "ground_state": {"method": "r²SCAN+rVV10", "program": "our DFT code", "energy_above_hull_meV_per_atom": 17, "magnetic_order": "none"}, "notes_on_the_results": {"notes": ["The remaining notes are on the crystal's structure and ground state.", "At its size, the gap in r²SCAN+rVV10 is typically 20 to 40% too narrow, by our tests, and can be under half the real one.", "Its Ce comes out tetravalent, with no moment, which is doubtful in a compound without N, O, F or Cl: in our tests Ce was trivalent in all 30 such compounds that had a gap and a measured structure, though most of their formulas ask for that. So the real crystal, if it exists, may have moments on Ce, and then a narrower gap or none, whatever the method's usual error."]}, "run_times": {"this_property": ["Our DFT code, r²SCAN+rVV10 single point with Bader charges (12 atoms, 144 k-points): 1.8 min on 4 vCPUs (Intel Xeon)."]}}